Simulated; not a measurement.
{"formula": "La2CoSn2", "space_group": "C2/m", "property": "magnetic ordering temperature, exchange couplings and magnons", "method": {"name": "r²SCAN linear response, with a classical Monte Carlo", "program": "The DFT code and UppASD 6.0.2"}, "notes": ["These values belong to the calculated collinear order, which may well not be the real one, and another order would have others.", "The spins are turned slightly, with all the electrons free to relax, and the energy is mapped on E = −Σ J e·e over pairs of unit vectors, so a positive J favours parallel spins.", "The Curie–Weiss temperature is much rougher than an ordering temperature, and can have the wrong sign where couplings compete.", "A coupling's neighbours are the number of such pairs that an atom of its first site has, on average.", "An element's sites are numbered as they come in the structure.", "The values leave out spin–orbit coupling.", "The remaining notes are on the crystal's structure and ground state.", "r²SCAN puts the magnetic metals Cr, Fe and Co too low in energy beside many of their compounds, so one that has been made can seem unstable, most of all where that element is among its competing phases.", "r²SCAN can give a metal moments that are too large, or that the real one lacks, and can choose the wrong order."], "caution": "Some of these results are doubtful; see the notes after them.", "structure": {"cell": {"a": 11.62, "b": 4.672, "c": 11.804, "beta": 120.94}, "sites": [["La", "4i", 0.0843, 0, 0.3898], ["La", "4i", 0.3198, 0, 0.8418], ["Co", "4i", 0.4129, 0, 0.1759], ["Sn", "4i", 0.0849, 0, 0.9336], ["Sn", "4i", 0.3697, 0, 0.3761]], "relaxed_in": "r²SCAN", "starting_structure": "a guess, made by putting other elements into a known structure and scaling its cell"}, "values": {"neel_temperature_K": 98, "mean_field_temperature_K": 128, "curie_weiss_temperature_K": 8.7, "model_keeps_the_order": true, "magnon_bandwidth_meV": 105, "fastest_magnon_speed_km_per_s": 38, "mean_spins_with_what_they_induce_μB": {"Co": 0.92}, "chief_couplings": [{"pair": "Co–Co", "distance_Å": 4.57, "neighbours": 2, "spins": "parallel", "J_meV": -0.43}, {"pair": "Co–Co", "distance_Å": 4.67, "neighbours": 2, "spins": "parallel", "J_meV": 2.96}, {"pair": "Co–Co", "distance_Å": 5.48, "neighbours": 1, "spins": "parallel", "J_meV": 4.53}, {"pair": "Co–Co", "distance_Å": 6.26, "neighbours": 4, "spins": "parallel", "J_meV": 1.88}, {"pair": "Co–Co", "distance_Å": 6.84, "neighbours": 1, "spins": "opposed", "J_meV": -7.29}, {"pair": "Co–Co", "distance_Å": 7.98, "neighbours": 2, "spins": "opposed", "J_meV": -2.15}, {"pair": "Co–Co", "distance_Å": 10.83, "neighbours": 2, "spins": "parallel", "J_meV": 1.2}, {"pair": "Co–Co", "distance_Å": 10.83, "neighbours": 2, "spins": "parallel", "J_meV": -0.25}]}, "ground_state": {"method": "r²SCAN", "program": "dft", "energy_above_hull_meV_per_atom": 123, "magnetic_order": "antiferromagnetic"}, "notes_on_the_results": {"notes": ["In this calculation it is a metal. The moments on La1 (0.29 μB) and La2 (0.25 μB) count as induced, and not as spins. Induced moments are by Hirshfeld's partitioning.", "All of one atom's couplings add up to: Co +33.2 meV. In such a sum each counts as positive where it favours this order. The model fades them out between 12 and 24 Å, and each sum is of the faded ones, though the chief couplings are given whole. In the model, parallel spins lie 15 meV per spin above this order, with the structure held.", "In the model this order is stable against every small turn, so no spiral, canting or other order lies lower.", "Moments this small change their size as they turn, which the model leaves out, so the temperatures may be wrong by a factor of two or more.", "The magnons are from linear spin-wave theory without anisotropy. The long waves' speed in the slowest direction couldn't be settled. The higher magnons would be broadened by the electrons' spin flips. The model holds these small moments at a fixed size, so its magnons may be far off.", "The response is on a k-mesh of 225 points, with a smearing of 0.1 eV.", "A metal's distant couplings converge slowly. In our test on 142 metals of up to 16 atoms, by the force theorem, a k-mesh 1.5 times as fine, with the couplings faded out by 36 Å, changed the mean-field temperature by a median 1%. It changed those stiffnesses and magnon speeds that we would give as values by a median 3%, and one in ten by over 14%, and it reversed the order's stability against small turns in 9 of the metals.", "The remaining notes are on the crystal's structure and ground state.", "The crystal's relaxation moved far from the starting structure."]}, "run_times": {"this_property": ["r²SCAN single point (20 atoms, 36 k-points, spin-polarised, light settings): 9 s on 16 vCPUs (AMD EPYC).", "r²SCAN single point with exchange couplings (20 atoms, 225 k-points, spin-polarised): 36 min on 60 vCPUs (Intel Xeon).", "UppASD, classical Heisenberg Monte Carlo temperature scan with the model's ground state and spin waves (4 spins and 856 couplings per cell, supercells of some thousands of spins): 3.7 min on 2 vCPUs (AMD EPYC).", "Together these used 36 vCPU-hours."]}}